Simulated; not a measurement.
{"formula": "RhAsS", "space_group": "Pca2_1", "property": "Seebeck coefficient against doping and temperature", "of": {"carriers": "holes"}, "method": {"name": "Boltzmann equation at a constant relaxation time, on HSE06's bands with spin–orbit coupling, as our own script fitted them to its levels and r²SCAN's", "program": "The DFT code and BoltzTraP2 26.3.1", "known_error": "In our only tests with gaps over 1 eV in r²SCAN, on three oxides and TiCoSb, whose gaps reach 2.2 eV, it fell short of all 14 measured coefficients, typically by a third."}, "notes": ["BoltzTraP2 interpolated the bands from 603 k-points that symmetry leaves distinct, and misses further points near the edges by about 4 meV.", "Each mass is that of one parabolic band with as many holes and the same conductivity or Seebeck coefficient.", "The values without an axis are for grains of all orientations side by side.", "While one sign of carrier conducts, the coefficient depends on how the relaxation time changes with energy, and not on its length. The second set of values has scattering in proportion to the density of states, which in doped crystals missed measurements by more, nearly always falling short, and sometimes had the wrong sign.", "Doping only moves the Fermi level in the static crystal's bands, which is crude at 10²¹ per cm³. Phonon drag and polarons are left out, and whether the crystal can be so doped or so heated isn't calculated.", "The remaining notes are on the crystal's structure and ground state.", "The gap in r²SCAN is typically 20 to 30% too narrow, by our tests."], "caution": "Some of these results are doubtful; see the notes after them.", "structure": {"cell": {"a": 5.808, "b": 5.818, "c": 5.8}, "sites": [["Rh", "4a", 0.0001, 0.2469, 0], ["As", "4a", 0.1145, 0.6339, 0.1146], ["S", "4a", 0.1133, 0.1366, 0.3875]], "relaxed_in": "r²SCAN", "starting_structure": "a calculated one from the Open Quantum Materials Database"}, "values": {"net_doping_per_cm3": [1e+18, 1e+19, 1e+20, 1e+21], "seebeck_coefficient_microvolt_per_K": {"300 K": [584, 387, 203, 62], "600 K": [682, 484, 289, 119], "900 K": [738, 540, 343, 161]}, "seebeck_coefficient_with_scattering_by_density_of_states_microvolt_per_K": {"300 K": [481, 288, 129, 26], "600 K": [603, 406, 217, 64], "900 K": [667, 469, 274, 101]}, "seebeck_coefficient_by_axis_microvolt_per_K": {"a": {"300 K": [577, 381, 198, 65], "600 K": [680, 482, 288, 122], "900 K": [739, 541, 345, 164]}, "b": {"300 K": [574, 377, 194, 57], "600 K": [673, 475, 281, 115], "900 K": [732, 533, 337, 158]}, "c": {"300 K": [606, 409, 220, 64], "600 K": [694, 496, 300, 121], "900 K": [744, 546, 349, 163]}}, "conductivity_over_relaxation_time_1e18_per_ohm_m_s": {"300 K": [0.062, 0.61, 6.0, 45], "600 K": [0.051, 0.51, 4.9, 41], "900 K": [0.042, 0.42, 4.1, 36]}, "conductivity_over_relaxation_time_by_axis_1e18_per_ohm_m_s": {"a": {"300 K": [0.06, 0.6, 5.7, 42], "600 K": [0.048, 0.48, 4.7, 38], "900 K": [0.04, 0.4, 3.9, 34]}, "b": {"300 K": [0.075, 0.75, 7.1, 47], "600 K": [0.057, 0.57, 5.5, 43], "900 K": [0.046, 0.46, 4.5, 38]}, "c": {"300 K": [0.049, 0.49, 5.1, 46], "600 K": [0.047, 0.47, 4.6, 41], "900 K": [0.041, 0.41, 4.0, 36]}}, "undoped_seebeck_coefficient_microvolt_per_K": {"900 K": 320}, "undoped_seebeck_coefficient_with_scattering_by_density_of_states_microvolt_per_K": {"900 K": 227}, "undoped_seebeck_coefficient_by_axis_microvolt_per_K": {"a": {"900 K": 343}, "b": {"900 K": 436}, "c": {"900 K": 186}}, "undoped_conductivity_over_relaxation_time_1e18_per_ohm_m_s": {"900 K": 0.00022}, "undoped_conductivity_over_relaxation_time_by_axis_1e18_per_ohm_m_s": {"a": {"900 K": 0.0002}, "b": {"900 K": 0.00022}, "c": {"900 K": 0.00023}}, "undoped_carriers_of_each_sign_per_cm3": {"900 K": 3300000000000000.0}, "fermi_level_below_the_valence_band_top_eV": {"300 K": [-0.1, -0.04, 0.03, 0.16], "600 K": [-0.27, -0.15, -0.03, 0.14], "900 K": [-0.47, -0.29, -0.11, 0.1]}, "conductivity_mass_in_electron_masses": {"300 K": [0.46, 0.46, 0.47, 0.63], "600 K": [0.56, 0.56, 0.57, 0.69], "900 K": [0.67, 0.67, 0.68, 0.78]}, "seebeck_mass_in_electron_masses": {"300 K": [2.0, 2.0, 2.1, 2.1], "600 K": [2.1, 2.2, 2.2, 2.2], "900 K": [2.2, 2.2, 2.2, 2.3]}, "highest_power_factor_over_relaxation_time_1e10_W_per_m_K2_s": {"300 K": 27, "600 K": 61, "900 K": 94}, "doping_at_that_power_factor_per_cm3": {"300 K": 2e+20, "600 K": 5e+20, "900 K": 1e+21}, "seebeck_coefficient_at_that_power_factor_microvolt_per_K": {"300 K": 145, "600 K": 159, "900 K": 161}, "gap_of_these_bands_eV": 1.83}, "ground_state": {"method": "r²SCAN", "program": "dft", "energy_above_hull_meV_per_atom": 0, "magnetic_order": "none"}, "notes_on_the_results": {"notes": ["The bands are r²SCAN's, corrected by a fit to HSE06's own levels at 50 k-points. Near the edges the fit misses a point that is left out of it by about 9 meV, on average.", "The bands have a gap of 1.83 eV, against a gap of 1.35 eV in r²SCAN with spin–orbit coupling.", "Within 0.3 eV of their top, the valence bands have maxima at a point near k = (0.39, 0.39, 0) (4 valleys), at a point near k = (0.39, 0, 0.42) (4 valleys, in one spin–orbit branch, 0.03 eV lower), at a point near k = (0, 0.4, 0.38) (4 valleys, 0.03 eV lower), at a point near k = (0.4, 0, 0.4) (4 valleys, in one spin–orbit branch, 0.05 eV lower) and further off at other points. Here k is in the reciprocal axes of the conventional cell. Valleys with a barrier of under 15 meV between them count as one. Where the coupling parts the spins, a valley that is named for a point may lie beside it.", "The undoped values hang on the gap, and the coefficient above all on the assumption that electrons and holes have the same relaxation time. At 900 K they hold only for a perfect crystal, since a real one's defects can outnumber so few carriers. At 900 K the coefficient can be tens of μV/K off, since the sums count no state over 18 kT from the Fermi level. At 300 and 600 K the gap is too wide for the sums to give them.", "The highest power factor is sought among the dopings of 10¹⁷ to 10²¹ per cm³ that give the coefficient the carriers' own sign, and leave the Fermi level within 0.5 eV of the gap. At 900 K it is still rising at one of those limits."]}, "run_times": {"this_property": ["r²SCAN+SOC single point with band energies, 12 runs (12 atoms, 54 k-points): from 15 s (bands at 8 k-points) to 79 s (bands at 84 k-points) on 16 vCPUs, summing to 6.3 min.", "Gaussian-process model of a hybrid's correction to the bands, 4 runs: 6 to 11 s each on 4 vCPUs (AMD EPYC), summing to 32 s.", "HSE06+SOC single point with band energies, 4 runs (12 atoms, 3×3×3 k-mesh, light settings): from 2.4 min (bands at 9 k-points) to 4.4 min (bands at 12 k-points) on 16 vCPUs, summing to 12 min.", "BoltzTraP2, band interpolation and Boltzmann transport (12 atoms, 24 bands, 603 irreducible k-points): 35 s on 4 vCPUs (AMD EPYC).", "BoltzTraP2, band interpolation and search for valleys (12 atoms, 24 bands, 603 irreducible k-points): 29 s on 4 vCPUs (AMD EPYC).", "Together these used 5.1 vCPU-hours."]}}